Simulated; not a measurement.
{"subject": "anatase TiO₂ with Ge on 1.56% of the Ti sites (4.6×10²⁰ cm⁻³)", "series": ["Dopants on 1.56% of the Ti sites of anatase TiO₂ (4.6×10²⁰ cm⁻³)", "Ge on Ti in anatase TiO₂"], "host": {"name": "anatase TiO₂", "space_group": "I4_1/amd", "conventional_vectors_ang": {"a": [3.778, 0.0, 0.0], "b": [0.0, 3.778, 0.0], "c": [0.0, 0.0, 9.58]}, "about": "Its lattice was relaxed beforehand in our DFT code, with r²SCAN.", "conduction_edge_at": "Γ", "valence_edge_at": "0.86 of the way from Γ to X"}, "cell": {"about": "One neutral dopant in a periodic cell with the undoped lattice, so the dopants form an ordered array, all of them substitutional, with no pairs, clusters or compensating defects. It doesn't show whether so much can be dissolved, or how much of it would be active in a real sample. In particular, one neutral dopant can't form a negative DX centre by taking another's electron.", "formula": "Ti63O128Ge", "nearest_dopants_apart_ang": 14.3, "vectors_ang": [[-7.555, -7.555, 9.58], [-7.555, 7.555, -9.58], [7.555, -7.555, -9.58]]}, "structure": {"method": "r²SCAN in VASP 6.6.1 (our patched build), on a k-mesh of 3×3×3, through Γ, with our own optimiser. PBEsol first relaxed 6 starts with no symmetry in a cell of 96 atoms: the dopant on its site, with its neighbours moved out or in, with a bond broken in either of two ways, and shaken. r²SCAN then relaxed the lowest few there, each with the symmetry that it nearly had, and the best once more with no symmetry and a bond stretched. The lowest, and up to three others that might be lower at this concentration, were then relaxed in this cell. A form with less symmetry is taken only if it's lower by about 0.03 eV. In r²SCAN, a dopant whose valence differs from the replaced atom's began with a moment, and unless one is given lost it, or was lower without it. A hybrid's own relaxation, which wasn't run, might trap a carrier that this leaves free.", "site": "Ti site, beside 6 O", "point_group": "-42m", "keeps_the_site's_symmetry": true, "dopant's_move_ang": 0.0, "bonds_ang": ["O 1.891", "O 1.891", "O 1.896", "O 1.896", "O 1.896", "O 1.896"], "the_replaced_atom's_bonds_ang": ["O 1.932", "O 1.932", "O 1.932", "O 1.932", "O 1.988", "O 1.988"], "atoms_near_the_dopant_ang": ["Ge 0.000 0.000 0.000", "O 0.000 0.000 -1.891", "O 0.000 0.000 1.891", "O 0.000 -1.861 -0.364", "O 1.861 0.000 0.364", "O -1.861 0.000 0.364", "O 0.000 1.861 -0.364", "Ti -1.888 0.000 2.390", "Ti 0.000 -1.888 -2.390", "Ti 1.888 0.000 2.391", "Ti 0.000 1.888 -2.391", "Ti 0.000 -3.739 0.020", "Ti -3.739 0.000 -0.020", "Ti 0.000 3.739 0.020", "Ti 3.739 0.000 -0.020", "O 1.887 -1.889 2.803", "O -1.887 1.889 2.803", "O -1.889 -1.887 -2.803", "O -1.887 -1.889 2.803", "O 1.889 1.887 -2.803", "O 1.887 1.889 2.803", "O 1.889 -1.887 -2.803", "O -1.889 1.887 -2.803"]}, "lattice_strain": {"method": "r²SCAN in VASP 6.6.1 (our patched build): the doped cell's stress, less the undoped cell's and corrected for the plane waves' cutoff and the forces left on its atoms, over the host's stiffness. This is the strain that would free the cell, to first order, averaged over the dopant's orientations. It includes the free carriers' own effect. The bands below are at the undoped lattice, and the gap's further change is the undoped host's under this strain, in r²SCAN.", "known_error": "Against measured lattices, for 17 dopants in Si, Ge, diamond, GaAs, GaSb and two oxides, the median error in the strain over the dopants' density was 0.25 Å³, or 9%, with every sign right, which passed our check. In those oxides, Nb's in SrTiO₃ was 1% too large, and Sn's in In₂O₃ 37% too small. It has no layered host.", "mean_linear_strain_percent": -0.039, "by_axis_percent": {"across c": -0.056, "along c": -0.004}, "linear_strain_over_the_dopants'_density_ang3": -0.85, "gap's_further_change_eV": 0.004}, "bands": {"method": "Each method is a self-consistent run in VASP 6.6.1 (our patched build) on the structure above, with a Gaussian smearing of 0.08 eV and no spin–orbit coupling. Our own script unfolds its orbitals by projecting them on the host's Bloch states. A doped cell's band edge is where most of the weight of the host's edge state has gone, so the dopant's own states may lie in the gap beyond it. Where the dopant splits degenerate states, an edge or valley is the mean of those that fold onto one k-point of the cell. Changes are from the same cell with no dopant, and an edge's own shift is against the mean potential at the cores of the host's atoms beyond the dopant's neighbours. A share on an atom is that of the weight within all the atoms' spheres. Carriers count as free where over half of their orbital (or 35%, if that gives a whole number of them) lies on the host's few states nearest the edge, or nearly all on its nearest dozen, and the edge itself holds some. Two filled orbitals that share one such state evenly count as one. The plane waves reach 430 eV, with the PAW files Ge_d_GW, O_GW and Ti_sv. The array folds host states near the conduction edge onto each other, and the dopant's self-consistent potential mixes them. The scattering potential is the root-mean-square matrix element between those that first become nearly level, about 0.12 eV from the edge and 0.66 Å⁻¹ apart, times the cell's volume. Where a second band is nearly level at the same wavevector, the mean includes the element with it too, which may be zero by symmetry. In the Born approximation the rate of scattering between them goes as its square. It isn't a mobility, and says nothing of scattering between other states. It's left out where the dopant mixes them strongly with further levels.", "known_error": "For 11 isovalent dopants in tetrahedral hosts and In₂O₃, HSE06's change of gap, with the lattice free, always had the measured sign, and a median error of 0.02 eV, or 18% (15 to 34% in the meta-GGAs). It missed our check on the differences between one host's dopants. In our tests on F in ZnO and Al in Si, a cutoff of 620 eV with finer grids moved the meta-GGAs' change of gap, Fermi level and mass by at most 1%. For Al in 54 atoms of Si, a finer k-mesh moved HSE06's by 3%, 1% and under 1%. The array's shape matters. For 147 dopants in two shapes of cell, scaled to one concentration, r²SCAN's change of gap differed by a median of 0.012 eV (28% of it), and for one in ten by over 0.04 eV, or more than its own size.", "r²SCAN, a meta-GGA": {"k_mesh": "3×3×3, through Γ", "spin": "It was run without spin.", "outcome": "It gives no free carriers.", "undoped_gap_eV": 2.548, "gap_change_eV": 0.02, "conduction_edge": {"shift_eV": 0.022, "weight_kept_percent": 98, "on_the_dopant_percent": 0.0}, "valence_edge": {"shift_eV": 0.002, "weight_kept_percent": 100, "on_the_dopant_percent": 0.0}, "gap_between_the_cell's_filled_and_empty_bands_at_the_k_points_run_eV": 2.563, "conduction_band_at_the_level_that_one_electron_for_each_dopant_would_reach": {"slope_over_the_undoped_band's": 0.98, "at_each_pair_of_k_points": [0.99, 0.98], "with_only_the_seven_nearest_put_down_to_the_array": 0.98, "with_the_array's_own_slowing": 0.97, "weight_kept_percent": 97, "on_the_dopant_percent": 0.0, "on_the_replaced_atom_when_undoped_percent": 1.5}, "scattering_potential_for_electrons_eV_ang3": 46.0}, "TASK, a meta-GGA made for band gaps": {"k_mesh": "3×3×3, through Γ", "spin": "It was run without spin.", "outcome": "It gives no free carriers.", "undoped_gap_eV": 2.993, "gap_change_eV": 0.02, "conduction_edge": {"shift_eV": 0.023, "weight_kept_percent": 98, "on_the_dopant_percent": 0.0}, "valence_edge": {"shift_eV": 0.002, "weight_kept_percent": 100, "on_the_dopant_percent": 0.0}, "gap_between_the_cell's_filled_and_empty_bands_at_the_k_points_run_eV": 3.007, "conduction_band_at_the_level_that_one_electron_for_each_dopant_would_reach": {"slope_over_the_undoped_band's": 0.98, "at_each_pair_of_k_points": [0.99, 0.98], "with_only_the_seven_nearest_put_down_to_the_array": 0.98, "with_the_array's_own_slowing": 0.97, "weight_kept_percent": 97, "on_the_dopant_percent": 0.0, "on_the_replaced_atom_when_undoped_percent": 1.5}, "scattering_potential_for_electrons_eV_ang3": 44.0}, "LAK, a meta-GGA made for gaps and bonding": {"k_mesh": "3×3×3, through Γ", "spin": "It was run without spin.", "outcome": "It gives no free carriers.", "undoped_gap_eV": 2.74, "gap_change_eV": 0.019, "conduction_edge": {"shift_eV": 0.022, "weight_kept_percent": 98, "on_the_dopant_percent": 0.0}, "valence_edge": {"shift_eV": 0.002, "weight_kept_percent": 100, "on_the_dopant_percent": 0.0}, "gap_between_the_cell's_filled_and_empty_bands_at_the_k_points_run_eV": 2.754, "conduction_band_at_the_level_that_one_electron_for_each_dopant_would_reach": {"slope_over_the_undoped_band's": 0.98, "at_each_pair_of_k_points": [0.99, 0.98], "with_only_the_seven_nearest_put_down_to_the_array": 0.98, "with_the_array's_own_slowing": 0.97, "weight_kept_percent": 97, "on_the_dopant_percent": 0.0, "on_the_replaced_atom_when_undoped_percent": 1.5}, "scattering_potential_for_electrons_eV_ang3": 44.0}, "no_result": {"HSE06": "It wasn't run in this cell."}, "agreement": "The methods agree on the number of free carriers. At the undoped lattice the gap widens in r²SCAN, TASK and LAK."}, "run_times": ["PBEsol relaxation of a doped cell in VASP, 6 runs (96 atoms): 781 to 1,928 s each on 8 vCPUs (AMD EPYC, Intel Xeon).", "r²SCAN relaxation of a doped cell in VASP, 3 runs (96 to 192 atoms): 1,096 to 9,205 s each on 32 vCPUs (AMD EPYC, Intel Xeon).", "r²SCAN bands of the doped cell in VASP (192 atoms): 7,313 s on 32 vCPUs (Intel Xeon).", "r²SCAN bands of the undoped cell in VASP (192 atoms): 6,708 s on 32 vCPUs (AMD EPYC).", "TASK bands of the doped cell in VASP (192 atoms): 12,929 s on 32 vCPUs (AMD EPYC).", "TASK bands of the undoped cell in VASP (192 atoms): 9,310 s on 32 vCPUs (AMD EPYC).", "LAK bands of the doped cell in VASP (192 atoms): 4,128 s on 32 vCPUs (Intel Xeon).", "LAK bands of the undoped cell in VASP (192 atoms): 3,326 s on 32 vCPUs (Intel Xeon).", "r²SCAN stress of the doped cell in VASP (192 atoms): 7,224 s on 32 vCPUs (AMD EPYC).", "r²SCAN stress of the undoped cell in VASP (192 atoms): 6,892 s on 32 vCPUs (AMD EPYC)."]}